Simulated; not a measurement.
{"formula": "La5Pt4AuAl15", "space_group": "I4mm", "property": "optical response and colour of a metal", "method": {"name": "r²SCAN", "program": "dft", "known_error": "In our tests on 21 metals, its reflectance near 633 nm missed the measured one by 4 percentage points in the median, but by 19 to 28 in copper, TiN and AuAl₂, and in an earlier test by 38 in VN."}, "notes": ["The spectrum is that of independent particles, without local fields or spin–orbit coupling. The free electrons' damping isn't calculated, but taken as 0.1 eV. The transitions between bands are smeared by 0.1 eV, and their lifetimes, which would smooth peaks and dips, are left out.", "A reflectance is a flat surface's at normal incidence, and the colour is that of its mirror reflection in daylight. They and ε are means over polarisations. The film is free-standing and has that mean ε, and the sunlight is AM1.5G. The sphere is far smaller than the wavelength, and a value for a range is a mean over photon energy.", "r²SCAN misplaces the f levels of La, so the transitions from or to them are unreliable.", "The lowest plasmon is taken as the first energy at which ε₁ rises through zero with an ε₂ under 2, or under 5 if that zero is sharp. The strongest peak of energy loss can lie far higher. Over 8 eV ε₁ often grazes zero, so the plasmon can be many eV wide, and another zero could have counted. Its energy hasn't been tested against measurement."], "values": {"unscreened_plasma_energy_of_free_electrons_eV": 3.87, "least_unscreened_plasma_energy_over_polarisations_eV": 2.91, "polarisation_of_plasmon_and_onset": "across c", "lowest_plasmon_eV": 13.41, "interband_onset_eV": null, "reflectance_percent": {"450 nm": 52, "550 nm": 55, "633 nm": 60, "650 nm": 60}, "permittivity_at_633_nm": {"ε1": -6.0, "ε2": 21}, "interband_ε2": {"0.5 eV": 52, "0.75 eV": 50, "1 eV": 34, "1.25 eV": 24, "1.5 eV": 27, "2 eV": 20, "3 eV": 13, "5 eV": 9.2}, "plasmonic_quality_−ε1/ε2_at_633_nm": 0.29, "colour_CIELAB": {"L*": 79, "a*": 3, "b*": 4, "C*": 5}, "sunlight_absorbed_by_an_opaque_piece_percent": 40, "daylight_through_a_10_nm_film_percent": 26, "width_of_hyperbolic_range_eV": 0.0, "absorption_of_a_small_sphere_in_water_um2_per_um3": {"400 to 700 nm": 17, "700 to 1350 nm": 5.2}, "mean_interband_ε2_from_800_to_2500_nm": 36}, "structure": {"cell": {"a": 4.362, "c": 53.88}, "sites": [["La", "2a", 0, 0, 0], ["La", "2a", 0, 0, 0.1988], ["La", "2a", 0, 0, 0.3979], ["La", "2a", 0, 0, 0.5994], ["La", "2a", 0, 0, 0.7987], ["Pt", "2a", 0, 0, 0.0712], ["Pt", "2a", 0, 0, 0.2704], ["Pt", "2a", 0, 0, 0.6709], ["Pt", "2a", 0, 0, 0.8701], ["Au", "2a", 0, 0, 0.4714], ["Al", "2a", 0, 0, 0.1169], ["Al", "2a", 0, 0, 0.3161], ["Al", "2a", 0, 0, 0.5182], ["Al", "2a", 0, 0, 0.7166], ["Al", "2a", 0, 0, 0.9157], ["Al", "4b", 0, 0.5, 0.0486], ["Al", "4b", 0, 0.5, 0.1482], ["Al", "4b", 0, 0.5, 0.2478], ["Al", "4b", 0, 0.5, 0.3474], ["Al", "4b", 0, 0.5, 0.4466]], "relaxed_in": "r²SCAN", "starting_structure": "a guess, made by putting other elements into another crystal's structure, and relaxing or resizing it with learned potentials"}, "ground_state": {"method": "r²SCAN", "program": "dft", "energy_above_hull_meV_per_atom": 0, "magnetic_order": "none"}, "notes_on_the_results": {"notes": ["The free electrons' plasma energy is 3.87 eV (4.3 across c and 2.9 along c). The plasmon is given for light polarised across c, where the crystal conducts best. That polarisation's ε₁ first rises through zero at 1.20 eV, but with an ε₂ of 27 that is too damped to count as a plasmon. The lowest zero that is sharp, or has little loss, is the plasmon at 13.41 eV.", "For light polarised across c, the ε₂ of the transitions between bands is already over 1 at 0.3 eV, the lowest energy that is looked at, so no onset is given. A clear window, in which it stays under 1 just above the plasmon, is looked for only where the plasmon lies under 5 eV.", "At 633 nm, by axis, ε is −7.9 + 23i across c and −2.1 + 15i along c. Depending on the polarisation, it reflects 63% across c and 52% along c, a contrast of 11 points.", "The absorption of a small sphere of it in water has no strong, clear peak between 0.5 and 5 eV, but rises to 58 μm² per μm³ by 5 eV. The sphere's plasmon needs ε₁ near −3.5 and a small ε₂.", "From 2.20 eV to 2.61 eV, ε₁ is negative for one polarisation and positive for another, and that is the widest of several such stretches. But to count as hyperbolic it has to be larger in size than ε₂ in both, and no such range is 0.05 eV wide. Within that stretch it comes nearest at 2.44 eV, where ε is −3.8 + 14i across c and 2.0 + 15i along c."]}, "run_times": {"this_property": ["r²SCAN single point with independent-particle optics (25 atoms, 121 k-points, 326 bands, k·p interpolation between the k-points): 2.2 min on 16 vCPUs (AMD EPYC)."]}}